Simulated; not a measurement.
{"formula": "FeNb2O6", "space_group": "Pbcn", "property": "electronic permittivity and Born charges", "method": {"name": "HSE06 perturbation theory, with the ions held, on the structure from r²SCAN+U (U = 2.5 eV on Fe), in its magnetic order", "program": "dft", "known_error": "In our tests of HSE06 on 15 magnetic insulators, beside four in which it gave no value or didn't finish, the electronic permittivity was typically 6% from the measured one, and no crystal's mean error was much over 10%, except in two compounds of Eu, whose values were 20 and 51% too high."}, "notes": ["The indices and the reflectance, at normal incidence, hold well below the gap and above the vibrations, and the polarisability is by Clausius and Mossotti's relation. A single permittivity is a mean over directions, and the single index and the reflectance follow from the mean electronic permittivity. The principal indices are listed lowest first, and the birefringence is their spread.", "Tensors have x along a and y in the plane of a and b, and a Born tensor is that of the atom at its site's listed position, with a row for each direction of the field. An element's sites are numbered in the structure's order.", "The structure's stability wasn't tested in HSE06.", "The remaining notes are on the crystal's structure and ground state.", "In our tests on oxides, the gap in r²SCAN with a U missed measured ones by 0.5 eV on average, and was about as often too wide as too narrow.", "r²SCAN+U can choose the wrong magnetic order, or give one to a crystal that really has none."], "caution": "The crystal's structure or ground state is in some doubt; see the notes after the results.", "values": {"electronic_permittivity": 5.65, "refractive_index": 2.38, "principal_refractive_indices": [2.168, 2.307, 2.634], "birefringence": 0.466, "reflectance_below_the_gap": 0.166, "electronic_polarisability_Å3_per_formula_unit": 15.1, "electronic_permittivity_tensor": [[5.32, 0, 0], [0, 4.7, 0], [0, 0, 6.94]], "born_charges_e": [{"site": "Fe", "mean": 3.3, "tensor": [[4.32, 0, 0.45], [0, 2.59, 0], [1.89, 0, 2.99]]}, {"site": "Nb", "mean": 6.97, "tensor": [[5.91, -1.5, 0.61], [-0.74, 5.84, -0.64], [-0.18, -2.55, 9.17]]}, {"site": "O1", "mean": -2.14, "tensor": [[-1.77, 0.44, 0.66], [-1.19, -2.43, 0.69], [2.68, 4.39, -2.23]]}, {"site": "O2", "mean": -3.68, "tensor": [[-3.18, -0.99, -1.57], [-0.27, -2.4, 1.02], [-3.29, -0.25, -5.45]]}, {"site": "O3", "mean": -2.8, "tensor": [[-3.12, 1.31, -1.51], [1.28, -2.3, 0.26], [-1.47, 0.13, -2.99]]}]}, "structure": {"cell": {"a": 14.284, "b": 5.765, "c": 5.051}, "sites": [["Fe", "4c", 0, 0.168, 0.25], ["Nb", "8d", 0.1607, 0.3171, 0.7453], ["O", "8d", 0.0807, 0.1155, 0.8985], ["O", "8d", 0.0966, 0.3987, 0.4234], ["O", "8d", 0.2444, 0.3736, 0.0724]], "relaxed_in": "r²SCAN+U (U = 2.5 eV on Fe)", "starting_structure": "a measured one from the Crystallography Open Database"}, "ground_state": {"method": "r²SCAN+U", "program": "dft", "energy_above_hull_meV_per_atom": 0, "magnetic_order": "antiferromagnetic", "kind_of_order_is_decided_in_this_method": false}, "notes_on_the_results": {"notes": ["The remaining notes are on the crystal's structure and ground state.", "The magnetic order is undecided, since the lowest states are too close to rank with confidence.", "The gap depends on the order: in r²SCAN+U and on the same k-points, another state, with a net moment of 4.0 μB per formula unit, has a gap that is 0.11 eV narrower."]}, "run_times": {"this_property": ["HSE06 single point (36 atoms, 12 k-points, spin-polarised): 7.7 min on 16 vCPUs (AMD EPYC).", "HSE06 DFPT permittivity and Born charges with their ground state (36 atoms, 12 k-points, spin-polarised): 81 min on 32 vCPUs (AMD EPYC).", "Together these used 45 vCPU-hours."]}}